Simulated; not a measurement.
{"formula": "CdTe", "space_group": "F-43m", "property": "a dopant's or impurity's charge states, levels and formation energy", "of": {"defect": "B on Te's site"}, "series": ["Guests on Te's site in CdTe (F-43m)", "B on Te's site in different crystals"], "results": {"r²SCAN+rVV10": {"method": {"name": "r²SCAN+rVV10 supercell at one k-point, searched from several starting structures in PBEsol, corrected for its size, and set against HSE06's band edges, with the energies of the states that are stable or nearly so from a larger supercell of 128 atoms at four k-points", "program": "VASP 6.6.1 for the supercells and the alignment of the band edges, and our DFT code for the host's permittivities, gap in HSE06 and competing phases, with our own scripts for the search, the relaxations and the size correction", "known_error": "As it's run here, against 16 measured levels of s and p elements on a site (12 in Si or Ge), this method was 0.09 eV off on average, or 7% of the gap (34% at worst), where guessing mid-gap is 31% off. That passed our mark. It gave no value for 2 more. The tests of the method as it's run here weren't blind: the calculation, and our rules for which values count, were refined after results on those cases had been seen, though nothing was fitted to them. Formation energies were checked only for 8 interstitial 3d metals in Si, and were 0.43 eV (16%) from measured ones on average, and mostly too low.", "formation_energies": "They are VASP's, all raised by 0.06 eV, which is our DFT code's difference from it on single points at a charge of −1, each with its own elements. That is because VASP's PAW files here are lighter. At a charge of +3 the shifted energy still lies about 0.12 eV above our DFT code's."}, "values": {"host_band_gap_in_HSE06_eV": 1.57, "stable_charges": [3, 0, -1, -2], "further_charges_may_be_stable": true, "transition_levels": [{"charges": "+3/0", "above_valence_band_eV": 0.4}, {"charges": "0/-1", "above_valence_band_eV": 0.45, "below_conduction_band_eV": 1.12}, {"charges": "-1/-2", "below_conduction_band_eV": 0.41}], "formation_energy_with_fermi_level_at_valence_band_top_eV": {"+3": 3.44, "+2": 4.24, "+1": 4.33, "0": 4.64, "-1": 5.09, "-2": 6.26, "-3": 8.2}, "formation_energy_with_fermi_level_in_mid_gap_eV": 4.3, "growth_for_these_energies": {"favours_the_defect": "most", "chemical_potentials_from_elements_at_0_K_eV": {"B": 0.0, "Te": -1.03}, "in_equilibrium_with": ["elemental B", "elemental Cd"]}, "unpaired_electrons": {"+3": 0, "0": 1, "-1": null, "-2": 1}, "capture_of_a_carrier": {"charge_before": 2, "captures": "hole", "zero_phonon_line_eV": 0.81, "relaxation_energy_eV": null, "mean_phonon_energy_meV": null, "huang_rhys_factor": null, "classical_barrier_to_nonradiative_capture_eV": null, "emission_peak_if_radiative_eV": null, "emission_width_at_300_K_eV": null}}, "bader_charges": {"method": "Bader's partition of r²SCAN+rVV10's density in our DFT code, on VASP's structures and spins, in units of e. They are usually much smaller than formal charges.", "by_the_cell's_charge": {"+3": {"guest": -0.05, "atom_that_it_replaces": -0.61, "nearest_neighbours": [{"element": "Cd", "count": 1, "mean_charge": 0.53, "in_the_perfect_crystal": 0.61}, {"element": "Te", "count": 2, "mean_charge": -0.35, "in_the_perfect_crystal": -0.61}]}, "0": {"guest": -0.32, "atom_that_it_replaces": -0.61, "nearest_neighbours": [{"element": "Cd", "count": 3, "mean_charge": 0.51, "in_the_perfect_crystal": 0.61}]}, "−1": {"guest": -0.53, "atom_that_it_replaces": -0.61, "nearest_neighbours": [{"element": "Cd", "count": 4, "mean_charge": 0.52, "in_the_perfect_crystal": 0.61}]}, "−2": {"guest": -0.53, "atom_that_it_replaces": -0.61, "nearest_neighbours": [{"element": "Cd", "count": 4, "mean_charge": 0.46, "in_the_perfect_crystal": 0.61}]}}}, "second_code": {"method": "Our DFT code repeated the stable states in r²SCAN+rVV10 as single points on VASP's structures and spins, with its own PAW files and its own energies of the elements. It then searched each for a lower electronic state, with the spin free and the atoms held. The structures, the band edges, any change in a larger supercell and any hydrogen-like estimate are taken from the first calculation, so those aren't checked.", "levels_above_valence_band": {"(+3/0)": {"VASP_eV": 0.4, "dft_eV": 0.43, "difference_as_percent_of_the_gap": 2.1}, "(0/−1)": {"VASP_eV": 0.45, "dft_eV": 0.47, "difference_as_percent_of_the_gap": 1.1}, "(−1/−2)": {"difference_as_percent_of_the_gap": -0.3}}, "formation_energy_from_the_elements_in_mid_gap": {"VASP_eV": 5.28, "dft_eV": 5.34, "difference_as_percent": 1.0}, "search_by_charge": {"+3": "It found no state more than 0.05 eV lower.", "0": "It found no state more than 0.05 eV lower.", "−1": "It found no state more than 0.05 eV lower.", "−2": "It found no state more than 0.05 eV lower."}}, "g0w0": {"method": "Our DFT code ran G₀W₀ from r²SCAN, without spin–orbit coupling, on the host's own cell, with a k-mesh of 4×4×4, and on the defect's closed shells, with the supercell's 54 sites and one k-point. A closed shell's quasiparticle gives the level with the atoms held, and our own code corrects that for the cell's size, taking its charge as a point. VASP's energy of the relaxation that follows is added where an electron leaves, and subtracted where one arrives. A level that takes several electrons at once is the mean of its steps. These levels weren't converged in the cell's size or checked against measurements, and a d or f level can depend strongly on the functional from which G₀W₀ starts.", "host's_gap_eV": 1.75, "levels": {"(+3/0)": {"r²SCAN+rVV10's_level_as_percent_of_HSE06's_gap": 25, "G₀W₀'s_level_above_its_valence_band_eV": 0.63, "as_percent_of_its_gap": 36, "steps": [{"from_charge": 3, "to_charge": 2, "G₀W₀'s_level_with_the_atoms_held_eV": 1.54, "r²SCAN+rVV10's_relaxation_energy_eV": 0.61, "change_in_a_larger_supercell_eV": 0.2}, {"from_charge": 1, "to_charge": 2, "G₀W₀'s_level_with_the_atoms_held_eV": -0.12, "r²SCAN+rVV10's_relaxation_energy_eV": 0.21, "change_in_a_larger_supercell_eV": 0.02}, {"from_charge": 1, "to_charge": 0, "G₀W₀'s_level_with_the_atoms_held_eV": 2.11, "r²SCAN+rVV10's_relaxation_energy_eV": 1.39, "change_in_a_larger_supercell_eV": -0.09}]}}}}, "HSE06": {"method": {"name": "HSE06 supercell at one k-point, with the atoms relaxed from where r²SCAN+rVV10 left them after a search in PBEsol, and corrected for its size, with r²SCAN+rVV10's changes of energy in a larger supercell of 128 atoms at four k-points", "program": "Our DFT code, after the semilocal runs in VASP 6.6.1, with our own scripts for the search, the relaxations and the size correction", "known_error": "As it's run here, against 18 measured levels of s and p elements on a site (13 in Si or Ge), this method was 0.08 eV off on average, or 9% of the gap (36% at worst), and mostly too high, where guessing mid-gap is 32% off. That passed our mark. The tests of the method as it's run here weren't blind: the calculation, and our rules for which values count, were refined after results on those cases had been seen, though nothing was fitted to them."}, "values": {"host_band_gap_eV": 1.57, "stable_charges": [3, 0, -1, -2], "further_charges_may_be_stable": true, "transition_levels": [{"charges": "+3/0", "above_valence_band_eV": 0.56, "below_conduction_band_eV": 1.01}, {"charges": "0/-1", "above_valence_band_eV": 0.6, "below_conduction_band_eV": 0.97}, {"charges": "-1/-2", "above_valence_band_eV": 1.21, "below_conduction_band_eV": 0.37}], "capture_of_a_carrier": {"check_of_the_relaxation_energy": {"method": "r²SCAN+rVV10 in VASP, on its own structures, corrected for each cell's size", "in_the_first_supercell_at_one_k_point_eV": 1.12, "in_128_atoms_with_four_k_points_eV": 1.21}, "charge_before": 0, "captures": "electron", "zero_phonon_line_eV": 0.97, "relaxation_energy_eV": 1.08, "mean_phonon_energy_meV": 9, "classical_barrier_to_nonradiative_capture_eV": 0.0, "emission_peak_if_radiative_eV": null, "emission_width_at_300_K_eV": null}}}, "DD-RSH-CAM": {"method": {"name": "DD-RSH-CAM supercell at one k-point, with the atoms relaxed from where r²SCAN+rVV10 left them after a search in PBEsol, and corrected for its size, with r²SCAN+rVV10's changes of energy in a larger supercell of 128 atoms at four k-points", "program": "Our DFT code, after the semilocal runs in VASP 6.6.1, with our own scripts for the search, the relaxations and the size correction", "known_error": "As it's run here, against 16 measured levels of s and p elements on a site (13 in Si or Ge), this method was 0.10 eV off on average, or 10% of the gap (42% at worst), and mostly too high, where guessing mid-gap is 31% off. That passed our mark. It gave no value for 2 more. The tests of the method as it's run here weren't blind: the calculation, and our rules for which values count, were refined after results on those cases had been seen, though nothing was fitted to them."}, "values": {"host_band_gap_eV": 1.96, "stable_charges": [3, 0, -1, -2], "further_charges_may_be_stable": true, "transition_levels": [{"charges": "+3/0", "above_valence_band_eV": 0.71, "below_conduction_band_eV": 1.26}, {"charges": "0/-1", "above_valence_band_eV": 0.75, "below_conduction_band_eV": 1.21}, {"charges": "-1/-2", "above_valence_band_eV": 1.48, "below_conduction_band_eV": 0.49}]}}}, "formation_energy_from_the_elements_in_mid_gap": {"about": "The guest comes from its element at 0 K, and any atom that it replaces returns to its own, so no compound limits their chemical potentials. The Fermi level is in the middle of HSE06's gap, and each method has its own lowest charge there. The elements have r²SCAN's structures and magnetic orders in each method, but for weak moments and moves worth under 0.05 eV, and any change that r²SCAN found in a larger supercell is added in each. Unless it's noted otherwise, the r²SCAN and rev-vdW-DF2 values are VASP's, shifted by our DFT code's difference from it on single points in r²SCAN. The HSE06 value comes from the same code and supercells as its levels, with no dispersion forces. The rev-vdW-DF2 value comes from single points in VASP on r²SCAN's structures and spins, at each charge within 0.5 eV of the lowest in r²SCAN. HSE06's and rev-vdW-DF2's formation energies haven't been checked against measurements.", "r²SCAN+rVV10": {"program": "VASP, shifted towards our DFT code", "charge": -1, "energy_eV": 5.34}, "HSE06": {"program": "our DFT code", "charge": -1, "energy_eV": 5.63, "by_charge_with_fermi_level_at_valence_band_top_eV": {"+3": 4.13, "0": 5.81, "−1": 6.42, "−2": 7.62}}, "rev-vdW-DF2": {"program": "VASP, shifted towards our DFT code", "charge": -1, "energy_eV": 4.79}, "agreement": {"on_the_sign": "they agree", "spread_eV": 0.84, "spread_as_percent_of_the_mean_size": 16}}, "explaining_quantities": {"about": "These are for the first supercell, and the charges that came out stable, except those whose energy is only an estimate. Each functional relaxes from the last one's structure, and stops once it's predicted to gain under 8 meV more (16 in r²SCAN, after its first step), so distances may be a few hundredths of an Å off its own minimum, or still the last one's. One k-point can split bonds that should be equal, by as much as 6% for a soft centre in a narrow gap, and so a splitting of that size doesn't show a real distortion. A guest's move off its site may be false too. Orbitals are Kohn–Sham ones at the supercell's one k-point, which misses the band edges, and count from that functional's own valence-band top with no correction for the cell's charge, so they aren't transition levels. The nearest atoms needn't all be bonded.", "host_band_edges_on_r²SCAN+rVV10's_structure_with_the_mean_potentials_aligned": {"r²SCAN+rVV10": {"valence_band_top_eV": 0.0, "conduction_band_bottom_eV": 1.18}, "HSE06": {"valence_band_top_eV": -0.25, "conduction_band_bottom_eV": 1.32}}, "host_static_permittivity_in_r²SCAN_principal_values": [10.4, 10.4, 10.4], "r²SCAN+rVV10": {"moments_and_shares": "within VASP's atomic spheres", "nearest_atoms_of_the_replaced_atom_Å": {"Cd": [2.81, 2.82, 2.83, 2.83]}, "by_charge": {"+3": {"nearest_atoms_Å": {"Cd": [2.19, 3.3], "Te": [2.2, 2.21]}, "guest_off_its_site_Å": 2.97, "largest_move_of_a_host_atom_Å": 1.15, "the_cell's_moment_μB": 0, "highest_filled_orbital": {"eV": -0.18, "percent_on_the_guest": 1}, "lowest_empty_orbital": {"eV": 1.59, "percent_on_the_guest": 44}}, "0": {"nearest_atoms_Å": {"Cd": [2.23, 2.26, 2.34], "Te": [4.04]}, "guest_off_its_site_Å": 0.61, "largest_move_of_a_host_atom_Å": 0.62, "the_cell's_moment_μB": 1, "moment_on_the_guest_μB": 0.24, "highest_filled_orbital": {"eV": -0.04, "percent_on_the_guest": 10}, "lowest_empty_orbital": {"eV": 0.71, "percent_on_the_guest": 26}}, "-1": {"is_settled": false, "no_atom_moved_in_this_functional": true, "nearest_atoms_Å": {"Cd": [2.24, 2.27, 2.34, 2.34]}, "guest_off_its_site_Å": 0.09, "largest_move_of_a_host_atom_Å": 0.59, "the_cell's_moment_μB": 2, "moment_on_the_guest_μB": 0.43, "highest_filled_orbital": {"eV": 0.08, "percent_on_the_guest": 11}, "lowest_empty_orbital": {"eV": 0.78, "percent_on_the_guest": 22}}, "-2": {"no_atom_moved_in_this_functional": true, "nearest_atoms_Å": {"Cd": [2.21, 2.21, 2.26, 2.27]}, "guest_off_its_site_Å": 0.09, "largest_move_of_a_host_atom_Å": 0.7, "the_cell's_moment_μB": 1, "moment_on_the_guest_μB": 0.22, "highest_filled_orbital": {"eV": 0.38, "percent_on_the_guest": 23}, "lowest_empty_orbital": {"eV": 1.29, "percent_on_the_guest": 22}}}}, "HSE06": {"moments_and_shares": "Hirshfeld's and Voronoi's, in our DFT code", "nearest_atoms_of_the_replaced_atom_Å": {"Cd": [2.81, 2.82, 2.83, 2.83]}, "by_charge": {"+3": {"nearest_atoms_Å": {"Cd": [2.19, 3.31], "Te": [2.19, 2.2]}, "guest_off_its_site_Å": 2.97, "largest_move_of_a_host_atom_Å": 1.15, "the_cell's_moment_μB": 0, "highest_filled_orbital": {"eV": -0.22, "percent_on_the_guest": 2}, "lowest_empty_orbital": {"eV": 2.09, "percent_on_the_guest": 44}}, "0": {"nearest_atoms_Å": {"Cd": [2.24, 2.28, 2.37], "Te": [4.02]}, "guest_off_its_site_Å": 0.63, "largest_move_of_a_host_atom_Å": 0.63, "the_cell's_moment_μB": 1, "moment_on_the_guest_μB": 0.4, "highest_filled_orbital": {"eV": -0.07, "percent_on_the_guest": 12}, "lowest_empty_orbital": {"eV": 1.14, "percent_on_the_guest": 35}}, "-1": {"nearest_atoms_Å": {"Cd": [2.28, 2.3, 2.4, 2.41]}, "guest_off_its_site_Å": 0.1, "largest_move_of_a_host_atom_Å": 0.57, "the_cell's_moment_μB": 2, "moment_on_the_guest_μB": 0.75, "highest_filled_orbital": {"eV": 0.08, "percent_on_the_guest": 16}, "lowest_empty_orbital": {"eV": 1.34, "percent_on_the_guest": 31}}, "-2": {"nearest_atoms_Å": {"Cd": [2.22, 2.22, 2.28, 2.28]}, "guest_off_its_site_Å": 0.1, "largest_move_of_a_host_atom_Å": 0.7, "the_cell's_moment_μB": 1, "moment_on_the_guest_μB": 0.37, "highest_filled_orbital": {"eV": 0.41, "percent_on_the_guest": 30}, "lowest_empty_orbital": {"eV": 1.72, "percent_on_the_guest": 31}}}}, "DD-RSH-CAM": {"moments_and_shares": "Hirshfeld's and Voronoi's, in our DFT code", "nearest_atoms_of_the_replaced_atom_Å": {"Cd": [2.81, 2.82, 2.83, 2.83]}, "by_charge": {"+3": {"nearest_atoms_Å": {"Te": [2.2, 2.2], "Cd": [2.2, 3.31]}, "guest_off_its_site_Å": 2.97, "largest_move_of_a_host_atom_Å": 1.14, "the_cell's_moment_μB": 0, "highest_filled_orbital": {"eV": -0.22, "percent_on_the_guest": 3}, "lowest_empty_orbital": {"eV": 2.38, "percent_on_the_guest": 43}}, "0": {"nearest_atoms_Å": {"Cd": [2.27, 2.32, 2.41], "Te": [4.03]}, "guest_off_its_site_Å": 0.6, "largest_move_of_a_host_atom_Å": 0.61, "the_cell's_moment_μB": 1, "moment_on_the_guest_μB": 0.43, "highest_filled_orbital": {"eV": -0.04, "percent_on_the_guest": 19}, "lowest_empty_orbital": {"eV": 1.59, "percent_on_the_guest": 36}}, "-1": {"nearest_atoms_Å": {"Cd": [2.29, 2.32, 2.41, 2.42]}, "guest_off_its_site_Å": 0.11, "largest_move_of_a_host_atom_Å": 0.56, "the_cell's_moment_μB": 2, "moment_on_the_guest_μB": 0.79, "highest_filled_orbital": {"eV": 0.12, "percent_on_the_guest": 29}, "lowest_empty_orbital": {"eV": 1.72, "percent_on_the_guest": 32}}, "-2": {"nearest_atoms_Å": {"Cd": [2.23, 2.23, 2.28, 2.29]}, "guest_off_its_site_Å": 0.1, "largest_move_of_a_host_atom_Å": 0.7, "the_cell's_moment_μB": 1, "moment_on_the_guest_μB": 0.38, "highest_filled_orbital": {"eV": 0.48, "percent_on_the_guest": 33}, "lowest_empty_orbital": {"eV": 2.11, "percent_on_the_guest": 32}}}}}, "structure": {"host": {"relaxed_in": "r²SCAN+rVV10", "relaxed_by": "our DFT code", "cell": {"a": 6.517}, "sites": [["Cd", "4a", 0, 0, 0], ["Te", "4c", 0.25, 0.25, 0.25]], "starting_structure": "a measured one from the Crystallography Open Database"}, "defect_in_r²SCAN+rVV10": {"supercell_vectors_Å": [[9.775, 0.0, -9.775], [0.0, 9.775, -9.775], [9.775, 9.775, 0.0]], "the_16_nearest_atoms_from_the_guest_by_charge_Å": {"+3": [["Cd", -0.78, -2.03, -0.2], ["Te", 1.24, 0.01, 1.82], ["Te", 0.37, 1.82, -1.19], ["Cd", 3.05, 1.24, -0.15], ["Cd", -0.84, 1.25, 3.46], ["Cd", -0.52, 1.19, -3.76], ["Te", -2.47, 2.72, 1.73], ["Te", 0.89, -3.78, -1.65], ["Cd", -0.84, 4.26, 0.06], ["Cd", 2.38, -2.29, 3.1], ["Te", -2.25, -3.71, 1.47], ["Te", 4.24, -0.65, -1.75], ["Cd", -4.42, 1.42, 0.28], ["Cd", 2.55, -2.26, -3.3], ["Te", 0.92, -0.74, -5.04], ["Te", -2.34, -0.63, 4.82]], "0": [["Cd", -1.16, -0.89, -1.69], ["Cd", 1.68, -0.85, 1.26], ["Cd", -1.01, 1.71, 1.24], ["Te", -2.89, -2.81, -0.31], ["Cd", 2.33, 2.39, -2.29], ["Te", 0.33, -2.81, 2.94], ["Te", -2.87, 0.35, 2.94], ["Te", 0.26, -2.75, -3.47], ["Te", 3.5, -2.73, -0.17], ["Te", -2.81, 3.54, -0.18], ["Te", -2.93, 0.35, -3.54], ["Te", 0.29, 3.6, 2.95], ["Te", 3.57, 0.36, 2.99], ["Cd", -1.33, -4.45, 1.36], ["Cd", -4.57, -1.25, 1.34], ["Cd", -1.31, -1.27, 4.66]], "-1, not settled": [["Cd", -1.36, -1.08, -1.42], ["Cd", 1.39, -1.05, 1.46], ["Cd", 1.37, 1.35, -1.34], ["Cd", -1.27, 1.35, 1.44], ["Te", -3.18, -3.09, -0.06], ["Te", 3.2, -3.08, 0.11], ["Te", -0.05, -3.11, -3.18], ["Te", 0.08, -3.09, 3.23], ["Te", -3.14, 3.23, 0.11], ["Te", 0.08, 3.25, -3.16], ["Te", 3.2, 3.24, -0.04], ["Te", 3.25, 0.06, -3.19], ["Te", -3.19, 0.07, 3.25], ["Te", -3.24, 0.06, -3.24], ["Te", -0.02, 3.26, 3.23], ["Te", 3.27, 0.07, 3.28]], "-2": [["Cd", -1.23, -1.24, -1.35], ["Cd", 1.23, -1.25, 1.36], ["Cd", 1.09, 1.57, -1.22], ["Cd", -1.11, 1.55, 1.23], ["Te", -3.14, 0.18, 3.15], ["Te", 3.15, 0.19, -3.15], ["Te", 3.2, -3.11, 0.06], ["Te", -3.2, -3.12, -0.07], ["Te", 3.18, -0.01, 3.18], ["Te", -3.18, 0.0, -3.2], ["Te", -0.02, -3.15, -3.24], ["Te", 0.03, -3.16, 3.24], ["Te", 3.17, 3.29, -0.07], ["Te", -3.17, 3.3, 0.04], ["Te", 0.0, 3.33, 3.21], ["Te", 0.0, 3.34, -3.23]]}}}, "notes": {"on all the methods": ["Charges from +3 to −3 were calculated, in a supercell of 54 atoms whose images lie 13.8 Å apart. There, at one mean-value k-point, away from Γ, VASP relaxed 107 defect structures with PBEsol, and then, with r²SCAN+rVV10, the best at each charge that the defect held. A relaxation stops, often at its first step in the second functional, once it is predicted to gain under 4 meV more in the first or 8 meV in the second (16 after its first step), and that gain is counted. One that runs out of steps may have up to 50 meV left. The size correction (after Kumagai and Oba) uses a static permittivity of 10.4. Of the structures in PBEsol, 68 began from random distortions, at charges of +3, +2, +1, 0, −1, −2 and −3, and ten of these came to no usable end. Where PBEsol left other forms near the best there, the lowest few were relaxed in r²SCAN+rVV10 too. Last, eight in PBEsol began from the best structure of a nearby charge. That stage, with its finds carried to nearby charges, lowered the first supercell's own state by 0.16 eV at 0.", "No charge more positive than +3 was calculated, though it may reach one, so a level may be missing, and the formation energy too high.", "At a charge of +3 it has moved so far that it is really an interstitial beside a vacancy.", "Only the nearest neighbours are listed, so longer bonds may be left out.", "Every value leaves out spin–orbit coupling, which in r²SCAN+rVV10 narrows the host's gap by 0.26 eV (22%).", "The host was relaxed with its symmetry kept. On a coarser k-mesh that both codes took, VASP's gap with the supercell's PAW files differs from our DFT code's in HSE06 by −0.092 eV (−5.8%), and in DD-RSH-CAM by −0.060 eV (−3.1%). The conduction-band bottom is set by our DFT code's gap, so depths below it from VASP's cells would change by as much against VASP's own.", "DD-RSH-CAM's share of exact exchange comes from the electronic permittivity in r²SCAN, and wasn't made self-consistent. Fitted to the screening in the random-phase approximation on r²SCAN's bands, its inverse range is 1.14 Å⁻¹.", "The search can still miss a lower structure. In 91 settled defects of a random sample, twelve further random starting structures at each charge that they held lowered the least energy at some Fermi level by over 0.1 eV in 11, in r²SCAN's first supercell. The median of those falls was 0.4 eV (17% of the gap), and the largest 1.9 eV. Counting unstable charges too, 27 of 424 states fell by over 0.1 eV. This record's values include no such further random structures.", "At a charge of 0, the stage with random starts replaced the search's earlier state, for a gain of under 0.5 eV. That earlier state didn't go on to any larger supercell or hybrid, where it could be the lower. ", "To scale any error here, 0.1 eV is 6.3% of this crystal's gap in HSE06. The tests and other runs of ours that the methods' notes cite mostly used earlier builds of the programs."], "on r²SCAN+rVV10": ["Aligned by the mean electrostatic potential, HSE06's valence-band top lies 0.25 eV below r²SCAN+rVV10's, and its conduction-band bottom 0.15 eV above r²SCAN+rVV10's, whose gap is 1.18 eV with the supercell's settings. Unless it is said below, a deep level stays put while those edges move, so its depth changes by that edge's shift.", "With r²SCAN+rVV10, VASP also relaxed the states that are stable or nearly so in a larger supercell, of 128 atoms whose images lie 18.4 Å apart, and corrected them likewise. That changed their energies by +0.05 eV at +3, +0.25 eV at +2, +0.27 eV at +1, +0.18 eV at 0, −0.03 eV at −1 and 0.00 eV at −2. In that cell they and the perfect crystal were last relaxed with four k-points in place of one, which by itself changed their energies by up to 0.08 eV. The results include those changes, while the structures and the relaxation that follows a capture are the first cell's. Any other charge takes the change of the nearest one that was repeated. Counting from the valence-band top, the first cell alone gave (+3/+1) at 0.34 eV; (+1/0) at 0.39 eV; (0/−1) at 0.67 eV; (−1/−2) at 1.13 eV. A still larger cell might move (0/−1) by up to as much again, either way.", "The level (+3/0) takes more than one electron at once (negative U), and there the charge +2 lies 0.41 eV higher and +1 lies 0.10 eV higher.", "At a charge of −2, with one unpaired electron and 39% of the atoms' spin on one B, it has 4 Cd at 2.21 to 2.27 Å, where Te had 4 Cd at 2.82 Å, and 4 Cd atoms have moved 0.6 to 0.7 Å towards the defect's site. At a charge of −1, with two unpaired electrons and 38% of the atoms' spin on one B, it has 4 Cd at 2.24 to 2.34 Å, where Te had 4 Cd at 2.82 Å. At a charge of 0, with one unpaired electron and 42% of the atoms' spin on one B, it has 3 Cd at 2.23 to 2.34 Å, where Te had 4 Cd at 2.82 Å (of which 1 Cd is now 4.05 Å away), and lies 0.6 Å off the site. At a charge of +3, it has 1 Cd at 2.19 Å and 2 Te at 2.21 Å, where Te had 4 Cd at 2.82 Å (of which 3 Cd are now 3.98 to 6.25 Å away), and lies 3.0 Å off the site, and one Te atom has moved 1.1 Å towards the defect's site.", "At a charge of +1 it or the atoms near it can rearrange, but the best such structure that was found misses being stable by 0.10 eV where it comes nearest: it has 1 Cd at 2.22 Å and 2 Te at 2.22 Å, where Te had 4 Cd at 2.82 Å (of which 3 Cd are now 3.54 to 4.81 Å away), and lies 2.9 Å off the site, and one Te atom has moved 1.2 Å towards the defect's site.", "At a charge of +2 the defect can capture a hole from the valence-band top, which frees 0.81 eV. The atoms then move, by 21.6 amu^½ Å in mass-weighted distance. Any error in HSE06's gap passes into these energies. This capture is at the level (+3/+2), 0.81 eV above the valence-band top and 0.77 eV below the conduction-band bottom. That isn't among the levels above, since the state at a charge of +2 misses being stable by 0.41 eV where it comes nearest. In that state, with one unpaired electron and 56% of the atoms' spin on two Cd and two Te, it has 1 Cd at 2.20 Å and 2 Te at 2.21 Å, where Te had 4 Cd at 2.82 Å (of which 3 Cd are now 3.74 to 5.15 Å away), and lies 2.8 Å off the site, and one Te atom has moved 1.3 Å towards the defect's site. With the atoms held, the captured hole's level lies near its band as the supercell's own run has that, which needn't be at the edge from which these energies count. So it may be mixed with that band's states, which would weaken the forces, and the relaxation energy, the phonons' energy, the Huang–Rhys factor, the barrier and any emission aren't settled. In our tests of an earlier version of this method in GaN, emission peaks were 0.15 to 0.9 eV too low, or 4 to 26% of its gap. This capture's relaxation rests on one k-point in the first supercell, and has no usable check on more. ", "The spin isn't settled, since in the first supercell, with no unpaired electrons the charge of −1 lies only about 0.04 eV higher than with two.", "The size correction reaches 1.7 eV in the first supercell, so the energy at a charge of −3 is less sure.", "The chemical potentials rest on energies at 0 K in r²SCAN+rVV10, by our DFT code, of the elements, the host and any competing phases, each relaxed within its symmetry and searched for lower magnetic states in small cells. Those phases were picked from lists of known and predicted crystals by earlier calculations and learned potentials' estimates, so one may have been missed. Unmeasured cells that seem to be only the host with a little of the guest weren't counted."], "on HSE06": ["Our DFT code then relaxed the perfect cell and nine of the defect's structures in HSE06, on the same lattice but without dispersion forces. The perfect cell's atoms hardly moved. The valence-band top is the perfect cell's highest level, moved by HSE06's step from its k-point to the true top, and the gap of 1.6 eV is HSE06's by our DFT code.", "At each structure's end our DFT code searched for a lower electronic state, with the net spin free. The atoms were held in that search, so it can miss a state that is lower only once they have moved. For the states that count it found none more than 0.03 eV lower.", "With r²SCAN+rVV10, VASP also relaxed the states that are stable or nearly so in a larger supercell, of 128 atoms whose images lie 18.4 Å apart, and corrected them likewise. That changed their energies by +0.05 eV at +3, +0.25 eV at +2, +0.27 eV at +1, +0.18 eV at 0, −0.03 eV at −1 and 0.00 eV at −2. In that cell they and the perfect crystal were last relaxed with four k-points in place of one, which by itself changed their energies by up to 0.08 eV. HSE06 wasn't run in that cell, and its energies at those charges are given the same changes. A still larger cell might move a level by up to as much again, either way. Any other charge takes the change of the nearest one that was repeated.", "As the Fermi level rises through the gap, the defect's charge goes from +3 to 0, then −1, then −2. (+3/0) lies 0.56 eV above the valence-band top and 1.01 eV below the conduction-band bottom. It takes more than one electron at once (negative U), and there the charge +2 lies 0.47 eV higher and +1 lies 0.13 eV higher. (0/−1) lies 0.60 eV above the valence-band top and 0.97 eV below the conduction-band bottom. (−1/−2) lies 1.21 eV above the valence-band top and 0.37 eV below the conduction-band bottom.", "At a charge of −2, with one unpaired electron and 37% of the atoms' spin on one B, it has 4 Cd at 2.22 to 2.28 Å, where Te had 4 Cd at 2.82 Å, and 4 Cd atoms have moved 0.6 to 0.7 Å towards the defect's site. At a charge of −1, with two unpaired electrons and 37% of the atoms' spin on one B, it has 4 Cd at 2.28 to 2.41 Å, where Te had 4 Cd at 2.82 Å. At a charge of 0, with one unpaired electron and 58% of the atoms' spin on one B and one Cd, it has 3 Cd at 2.24 to 2.37 Å, where Te had 4 Cd at 2.82 Å (of which 1 Cd is now 4.08 Å away), and lies 0.6 Å off the site. At a charge of +3, it has 1 Cd at 2.19 Å and 2 Te at 2.20 Å, where Te had 4 Cd at 2.82 Å (of which 3 Cd are now 3.99 to 6.25 Å away), and lies 3.0 Å off the site, and one Te atom has moved 1.2 Å towards the defect's site.", "At a charge of +1 it can rearrange, but the best such structure that was found misses being stable by 0.13 eV where it comes nearest: it has 2 Te at 2.21 Å and 1 Cd at 2.23 Å, where Te had 4 Cd at 2.82 Å (of which 3 Cd are now 3.55 to 4.86 Å away), and lies 2.9 Å off the site, and one Te atom has moved 1.2 Å towards the defect's site.", "The defect's own relaxation in HSE06 gained 0.01 eV at +3, 0.05 eV at +2, 0.02 eV at +1, 0.02 eV at 0, 0.03 eV at −1, 0.01 eV at −2 and 0.01 eV at −3.", "At a charge of 0 the defect can capture an electron from the conduction-band bottom, which frees 0.97 eV. The atoms then move, by 13.3 amu^½ Å in mass-weighted distance, and give 1.08 eV to phonons, which is more than that, so it gives off no light. Of that relaxation, 0.07 eV is the correction for the cell's size, mostly for the ions' polarisation beyond it. The motion and its forces are only those within the cell. By the forces that set off that motion, the phonons' mean energy is 9 meV, and so the Huang–Rhys factor is 120. The two states' parabolas cross 0.00 eV up, which is the classical barrier to capture without light. Any error in HSE06's gap passes into these energies. Stiff modes rule the phonons' mean energy, so the Huang–Rhys factor is a lower bound. This hybrid's light, as it's calculated here, wasn't checked against measurement."], "on DD-RSH-CAM": ["Our DFT code then relaxed the perfect cell and nine of the defect's structures in DD-RSH-CAM, on the same lattice but without dispersion forces. The perfect cell's atoms hardly moved. The valence-band top is the perfect cell's highest level, moved by DD-RSH-CAM's step from its k-point to the true top, and the gap of 2.0 eV is DD-RSH-CAM's by our DFT code. DD-RSH-CAM's share of exact exchange falls from 100% at short range to 13% at long range, which is the inverse of the crystal's electronic permittivity, and is half way between at 0.4 Å.", "At each structure's end our DFT code searched for a lower electronic state, with the net spin free. The atoms were held in that search, so it can miss a state that is lower only once they have moved. For the states that count it found none more than 0.03 eV lower.", "With r²SCAN+rVV10, VASP also relaxed the states that are stable or nearly so in a larger supercell, of 128 atoms whose images lie 18.4 Å apart, and corrected them likewise. That changed their energies by +0.05 eV at +3, +0.25 eV at +2, +0.27 eV at +1, +0.18 eV at 0, −0.03 eV at −1 and 0.00 eV at −2. In that cell they and the perfect crystal were last relaxed with four k-points in place of one, which by itself changed their energies by up to 0.08 eV. DD-RSH-CAM wasn't run in that cell, and its energies at those charges are given the same changes. A still larger cell might move a level by up to as much again, either way. Any other charge takes the change of the nearest one that was repeated.", "As the Fermi level rises through the gap, the defect's charge goes from +3 to 0, then −1, then −2. (+3/0) lies 0.71 eV above the valence-band top and 1.26 eV below the conduction-band bottom. It takes more than one electron at once (negative U), and there the charge +2 lies 0.40 eV higher and +1 lies 0.05 eV higher. (0/−1) lies 0.75 eV above the valence-band top and 1.21 eV below the conduction-band bottom. (−1/−2) lies 1.48 eV above the valence-band top and 0.49 eV below the conduction-band bottom.", "That puts (+3/0) 1.18 eV, (0/−1) 1.12 eV and (−1/−2) 0.41 eV below HSE06's conduction-band bottom.", "At a charge of −2, with one unpaired electron and 38% of the atoms' spin on one B, it has 4 Cd at 2.23 to 2.29 Å, where Te had 4 Cd at 2.82 Å, and 4 Cd atoms have moved 0.5 to 0.7 Å towards the defect's site. At a charge of −1, with two unpaired electrons and 39% of the atoms' spin on one B, it has 4 Cd at 2.29 to 2.42 Å, where Te had 4 Cd at 2.82 Å. At a charge of 0, with one unpaired electron and 61% of the atoms' spin on one B and one Cd, it has 3 Cd at 2.27 to 2.41 Å, where Te had 4 Cd at 2.82 Å (of which 1 Cd is now 4.03 Å away), and lies 0.6 Å off the site. At a charge of +3, it has 1 Cd at 2.20 Å and 2 Te at 2.20 Å, where Te had 4 Cd at 2.82 Å (of which 3 Cd are now 3.97 to 6.23 Å away), and lies 3.0 Å off the site, and one Te atom has moved 1.1 Å towards the defect's site.", "At a charge of +1 it can rearrange, but the best such structure that was found misses being stable by 0.05 eV where it comes nearest: it has 2 Te at 2.21 Å and 1 Cd at 2.24 Å, where Te had 4 Cd at 2.82 Å (of which 3 Cd are now 3.54 to 4.86 Å away), and lies 2.9 Å off the site, and one Te atom has moved 1.2 Å towards the defect's site.", "The defect's own relaxation in DD-RSH-CAM gained 0.01 eV at +3, 0.04 eV at +2, 0.03 eV at +1, 0.04 eV at 0, 0.05 eV at −1, 0.02 eV at −2 and 0.01 eV at −3.", "The following capture's numbers are only for information, and aren't settled, since one of its two states isn't counted as stable. At a charge of +2 the defect can capture a hole from the valence-band top, which frees 1.11 eV. Any error in DD-RSH-CAM's gap passes into these energies. So this capture's relaxation may include a step from one well to another, which one pair of parabolas doesn't describe, and no phonon energy, Huang–Rhys factor, barrier or width is given. This capture is at the level (+3/+2), 1.11 eV above the valence-band top and 0.86 eV below the conduction-band bottom. That isn't among the levels above, since the state at a charge of +2 misses being stable by 0.40 eV where it comes nearest. In that state, with one unpaired electron and 52% of the atoms' spin on two Cd, it has 2 Te at 2.20 Å and 1 Cd at 2.21 Å, where Te had 4 Cd at 2.82 Å (of which 3 Cd are now 3.78 to 5.23 Å away), and lies 2.9 Å off the site, and one Te atom has moved 1.3 Å towards the defect's site."]}, "run_times": ["HSE06 single point, with a search for lower states, in our DFT code, 2 runs (54 atoms): 348 to 437 s each on 8 vCPUs (AMD EPYC, Intel Xeon).", "HSE06 relaxation, with a search for lower states, in our DFT code, 10 runs (54 atoms): 183 to 2,602 s each on 8 vCPUs (AMD EPYC, Intel Xeon).", "HSE06 band edges of the host in our DFT code (2 atoms): 4 s on 16 vCPUs (AMD EPYC).", "DD-RSH-CAM single point, with a search for lower states, in our DFT code, 2 runs (54 atoms): 199 to 584 s each on 8 vCPUs (AMD EPYC, Intel Xeon).", "DD-RSH-CAM relaxation, with a search for lower states, in our DFT code, 10 runs (54 atoms): 230 to 2,545 s each on 8 vCPUs (AMD EPYC, Intel Xeon).", "DD-RSH-CAM band edges of the host in our DFT code (2 atoms): 7 s on 16 vCPUs (AMD EPYC).", "HSE06 single point of a reference in our DFT code, 2 runs (3 to 12 atoms): 18 to 22 s each on 8 vCPUs (AMD EPYC).", "r²SCAN+rVV10 single point, with a search for lower states, in our DFT code, 5 runs (54 atoms): 69 to 138 s each on 8 vCPUs (AMD EPYC).", "r²SCAN+rVV10 single point of a reference in our DFT code, 2 runs (3 to 12 atoms): 4 to 12 s each on 8 vCPUs (AMD EPYC).", "G₀W₀ of the host in our DFT code (2 atoms): 11 s on 16 vCPUs (AMD EPYC).", "G₀W₀ of a doped supercell in our DFT code, 2 runs (54 atoms): 387 to 456 s each on 16 vCPUs (AMD EPYC)."]}